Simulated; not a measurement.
{"property": "binding energies and charge levels of a defect pair", "host": "crystalline InGaZnO₄, with Ga and Zn ordered in rows", "formula": "InGaZnO4", "space_group": "P2/m", "defect": "Al on a site of Ga next to a vacancy of In", "symbol": "Al_Ga–v_In", "method": "The defects' values and the gaps are calculated by DFT, and not measured. The main ones are the hybrid HSE06's, with PBE0's and r²SCAN's beside them where those were obtained. The program is the DFT code, a plane-wave PAW code, at 420 eV, with one mean-value k-point in each supercell. In every functional the cell is held at r²SCAN's lattice, and the host's sites and the distances between them are r²SCAN's. At each charge r²SCAN relaxed many starts in the small cell (sites, bonds made or broken, spins and random moves), and the best of those in the main cell. HSE06 then relaxed the best few at the charges that might be stable, with further starts where a carrier might settle on one atom. PBE0, whose gap is wider, relaxed HSE06's lowest states again. Charged cells have Kumagai and Oba's correction (Phys. Rev. B 89, 195205), by our own code, with the static permittivity. Band edges are the perfect crystal's in the same functional, a hybrid's from a coarse mesh plus r²SCAN's change to a fine one, and they aren't shifted to the measured gap. As a check of the size, r²SCAN's lowest structures were relaxed again in the large cell. There is no spin–orbit coupling, dispersion term or vibrational energy. Each run's spin is collinear and fixed. Open shells with no net spin were tried only on dangling bonds in a covalent crystal, or where some moments had turned over by themselves. Holes on separate anions were mostly tried only with parallel spins, so their net spin is undecided.", "known_error": "Against 60 measured levels of pairs, most of them in Si and none a deep one in an oxide, this method's HSE06 missed by 0.09 eV on average and by at most 0.42, so close levels or spins may be in the wrong order, and 14 of the 60 came out metastable or at or beyond a band's edge. Against 18 measured binding energies HSE06 missed by 0.21 eV on average and by at most 0.74, nearly always binding too strongly. Other functionals' values weren't checked against measurements. Levels in wide-gap oxides and nitrides are probably less sure, since they move with the share of exact exchange. The large cell moved about 95% of r²SCAN's levels and bindings by 0.09 eV or less, though it tends to move a layered host's further. Searching 61 defects again, with three times the random moves, found a lower state in HSE06 for 5 of them, by 0.2 to 0.5 eV, and at 7 of 183 stable charges.", "definitions": "The two parts are nearest neighbours of their kinds of site, and an interstitial lies beside its partner or on an atom beside it. A binding energy is the separate parts' energy less the pair's, so it's positive where they attract. At a fixed charge the parts share it in the cheapest way that their counted states allow, which may leave a hole (h⁺) or an electron (e⁻) to the crystal. At a given Fermi level each has its own stable charge, and electrons come and go at that level. A neutral defect is the lowest of its neutral state and its charged ones with their carriers given to the crystal, at the band's edge or self-trapped. Each charge has the lowest sites, shape and spin that were found for it, so a level may join states on unlike sites. Levels are thermodynamic. Stable charges, structures and unlabelled values are HSE06's. A level at or just beyond an edge is of a localised state, and may lie inside the real gap, above all where HSE06's is too narrow. Another functional's values are for the same charges, from its own valence band, and may lie outside its own gap. They're left out where no such state was obtained in it, or its lowest isn't counted. A state isn't counted if a carrier has over 30% of its weight spread on the far half of the atoms, so shallow, hydrogen-like levels are missing, and such a donor or acceptor shows as charged across the gap. Nor is one in which the host breaks down at an extreme charge, by joining its anions with more holes than the parts bring or by further atoms leaving their sites, though most that have a milder charge's shape do count, as do most pairs with v_O at +2. Such states weren't searched in full. A state's energy is its cell's less the perfect cell's, with its electrons exchanged at the valence band's top and no reservoir for its atoms. Its nearest atoms are in Å from its middle. An atom's moment is the spin in its share of the cell, which can be a neighbour's dangling bond's. A small v is a vacancy.", "notes_with_values_in_HSE06_unless_they_name_another_method": ["Some of these results are doubtful; see the notes after them."], "band_gap_eV": {"HSE06": 2.98, "PBE0": 3.68, "r2SCAN": 1.78}, "binding_energies": {"at_fixed_charge": [{"reaction": "Al_Ga(0) + v_In(0) → Al_Ga–v_In(0)", "binding_eV": {"HSE06": 0.05, "PBE0": 0.05, "r2SCAN": 0.04, "r2SCAN_in_the_large_cell": 0.03}}, {"reaction": "Al_Ga(0) + v_In(-2) → Al_Ga–v_In(-2)", "binding_eV": {"HSE06": 0.02, "PBE0": 0.02, "r2SCAN": 0.0, "r2SCAN_in_the_large_cell": 0.02}}, {"reaction": "Al_Ga(0) + v_In(-3) → Al_Ga–v_In(-3)", "binding_eV": {"HSE06": -0.02, "PBE0": -0.02, "r2SCAN": -0.02, "r2SCAN_in_the_large_cell": 0.03}}], "by_fermi_level_in_HSE06": [{"fermi_level": "the valence band's top", "reaction": "Al_Ga(0) + v_In(0) → Al_Ga–v_In(0)", "binding_eV": {"HSE06": 0.05}}, {"fermi_level": "mid-gap", "reaction": "Al_Ga(0) + v_In(-3) → Al_Ga–v_In(-3)", "binding_eV": {"HSE06": -0.02}}, {"fermi_level": "the conduction band's bottom", "reaction": "Al_Ga(0) + v_In(-3) → Al_Ga–v_In(-3)", "binding_eV": {"HSE06": -0.02}}], "between_neutral_defects_in_HSE06": {"binding_eV": {"HSE06": 0.05}, "with_their_carriers_in_the_crystal": []}}, "stable_charges_in_HSE06": [0, -2, -3], "charge_transition_levels": [{"transition": "(0/-2)", "above_valence_band_eV": {"HSE06": 1.4, "PBE0": 1.77, "r2SCAN": 0.28, "r2SCAN_in_the_large_cell": 0.26}, "below_conduction_band_in_HSE06_eV": 1.59}, {"transition": "(-2/-3)", "above_valence_band_eV": {"HSE06": 1.48, "PBE0": 1.87, "r2SCAN": 0.72, "r2SCAN_in_the_large_cell": 0.71}, "below_conduction_band_in_HSE06_eV": 1.5}], "levels_of_metastable_charges_between": [{"transition": "(0/-1)", "above_valence_band_eV": {"HSE06": 1.53, "r2SCAN": 0.13}, "below_conduction_band_in_HSE06_eV": 1.45}, {"transition": "(-1/-2)", "above_valence_band_eV": {"HSE06": 1.26, "r2SCAN": 0.42}, "below_conduction_band_in_HSE06_eV": 1.72}], "parts_alone": {"Al_Ga": {"stable_charges_in_HSE06": [0], "charge_transition_levels": []}, "v_In": {"stable_charges_in_HSE06": [0, -2, -3], "charge_transition_levels": [{"transition": "(0/-2)", "above_valence_band_eV": {"HSE06": 1.38, "PBE0": 1.76, "r2SCAN": 0.25, "r2SCAN_in_the_large_cell": 0.26}, "below_conduction_band_in_HSE06_eV": 1.6}, {"transition": "(-2/-3)", "above_valence_band_eV": {"HSE06": 1.45, "PBE0": 1.84, "r2SCAN": 0.7, "r2SCAN_in_the_large_cell": 0.71}, "below_conduction_band_in_HSE06_eV": 1.53}], "levels_of_metastable_charges_between": [{"transition": "(0/-1)", "above_valence_band_eV": {"HSE06": 1.49, "PBE0": 1.86, "r2SCAN": 0.08, "r2SCAN_in_the_large_cell": 0.11}, "below_conduction_band_in_HSE06_eV": 1.49}, {"transition": "(-1/-2)", "above_valence_band_eV": {"HSE06": 1.27, "PBE0": 1.66, "r2SCAN": 0.43, "r2SCAN_in_the_large_cell": 0.41}, "below_conduction_band_in_HSE06_eV": 1.71}]}}, "states": [{"method": "HSE06", "charge": 2, "stable_for_fermi_levels_eV": null, "net_spin_μB": 5, "structure": "One Al lies on a 5-fold site of Ga, with 5 O at 1.76 to 2.00 Å. A 6-fold site of In is empty, 3.79 Å from the Al. Its largest moments, in μB, are 0.90 on O, 0.90 on O, 0.89 on O, 0.89 on O and 0.88 on O.", "energy_eV": {"HSE06": 8853.728}, "of_which_Kumagai_Oba_correction_eV": 0.052}, {"method": "HSE06", "charge": 1, "stable_for_fermi_levels_eV": null, "net_spin_μB": 4, "structure": "One Al lies on a 5-fold site of Ga, with 5 O at 1.80 to 2.14 Å. A 6-fold site of In is empty, 3.63 Å from the Al. Its largest moments, in μB, are 0.91 on O, 0.91 on O, 0.91 on O and 0.90 on O.", "energy_eV": {"HSE06": 8853.688}, "of_which_Kumagai_Oba_correction_eV": -0.104}, {"method": "HSE06", "charge": 0, "stable_for_fermi_levels_eV": [0.0, 1.4], "net_spin_μB": 1, "structure": "One O lies between the sites, with 1 O at 1.30 Å and 1 In at 2.41 Å. One Al lies on a 5-fold site of Ga, with 5 O at 1.79 to 2.01 Å. A 4-fold site of O is empty, 1.09 Å from the O and 4.71 Å from the Al. A 6-fold site of In is empty, 1.81 Å from the O and 3.71 Å from the Al. The two empty sites are 2.21 Å apart. Those two atoms are 4.46 Å apart. Of the host's other atoms, these have drawn apart: In–O from 2.17 to 3.29 Å. Its largest moments, in μB, are 0.50 on O and 0.47 on O.", "energy_eV": {"HSE06": 8853.235}, "of_which_Kumagai_Oba_correction_eV": 0, "nearest_atoms": ["O 0.13 -0.13 1.41", "Al 1.10 0.05 -2.94", "O 0.78 1.00 1.39", "O 1.36 -0.09 -1.17", "O -0.47 1.00 -3.06", "O 2.66 1.00 -3.22", "O 1.07 -1.83 -3.13", "O 1.10 0.06 -4.96", "Ga -0.60 -0.83 3.52", "O -2.36 -0.07 -0.79", "In 1.13 -1.80 -0.01", "O -0.57 3.07 -0.95", "In -2.42 -1.89 0.10", "O -2.09 -1.73 3.06", "O -2.48 2.04 1.45", "O -0.73 1.02 3.66", "O 2.75 -0.96 1.15", "O -0.62 -2.71 -0.76", "O 0.98 -1.82 3.45", "Zn 1.00 1.91 3.42", "Ga 2.69 1.01 -5.31"], "next_state_found": {"method": "HSE06", "higher_by_eV": {"HSE06": 0.83}, "net_spin_μB": 3, "structure": "One Al lies on a 5-fold site of Ga, with 5 O at 1.79 to 1.96 Å. A 6-fold site of In is empty, 3.78 Å from the Al. Its largest moments, in μB, are 0.93 on O, 0.92 on O and 0.90 on O."}}, {"method": "HSE06", "charge": -1, "stable_for_fermi_levels_eV": null, "net_spin_μB": 2, "structure": "One Al lies on a 5-fold site of Ga, with 5 O at 1.80 to 2.13 Å. A 6-fold site of In is empty, 3.63 Å from the Al. Its largest moments, in μB, are 0.93 on O and 0.93 on O.", "energy_eV": {"HSE06": 8854.765}, "of_which_Kumagai_Oba_correction_eV": 0.353}, {"method": "HSE06", "charge": -2, "stable_for_fermi_levels_eV": [1.4, 1.48], "net_spin_μB": 1, "structure": "One Al lies on a 5-fold site of Ga, with 5 O at 1.79 to 2.14 Å. A 6-fold site of In is empty, 3.64 Å from the Al. Its largest moments, in μB, are 0.93 on O.", "energy_eV": {"HSE06": 8856.028}, "of_which_Kumagai_Oba_correction_eV": 0.95, "nearest_atoms": ["Al 0.01 0.98 -1.53", "O 0.01 1.19 0.24", "O 1.58 1.84 -1.89", "O 0.07 -0.86 -1.72", "O -1.58 1.88 -1.79", "O 0.02 0.95 -3.67", "O -1.82 -2.01 0.40", "O 1.84 0.10 2.61", "O -0.05 -3.09 2.72", "O -1.86 0.06 2.72", "O 1.86 -2.03 0.31"], "next_state_found": {"method": "HSE06", "higher_by_eV": {"HSE06": 0.19}, "net_spin_μB": 1, "structure": "One Al lies on a 5-fold site of Ga, with 5 O at 1.80 to 2.10 Å. A 6-fold site of In is empty, 3.67 Å from the Al. Its largest moments, in μB, are 0.90 on O."}}, {"method": "HSE06", "charge": -3, "stable_for_fermi_levels_eV": [1.48, 2.98], "net_spin_μB": 0, "structure": "One Al lies on a 5-fold site of Ga, with 5 O at 1.79 to 2.14 Å. A 6-fold site of In is empty, 3.63 Å from the Al.", "energy_eV": {"HSE06": 8857.51}, "of_which_Kumagai_Oba_correction_eV": 1.829, "nearest_atoms": ["Al 0.01 0.97 -1.53", "O 0.02 1.21 0.24", "O 1.58 1.84 -1.88", "O 0.07 -0.86 -1.74", "O -1.58 1.89 -1.79", "O 0.01 0.96 -3.67", "O 1.84 0.10 2.61", "O -1.88 -2.04 0.43", "O -0.04 -3.13 2.75", "O -1.90 0.10 2.75", "O 1.88 -2.03 0.31"], "next_state_found": {"method": "HSE06", "higher_by_eV": {"HSE06": 0.16}, "net_spin_μB": 0, "structure": "One Al lies on a 5-fold site of Ga, with 5 O at 1.79 to 2.12 Å. A 6-fold site of In is empty, 3.67 Å from the Al."}}], "search": {"charges_tried": [-5, -4, -3, -2, -1, 0, 1, 2], "r2SCAN_relaxations_in_the_small_cell": 362, "r2SCAN_relaxations_in_the_main_cell": 47, "HSE06_relaxations": 30}, "host_crystal": {"lattice": "relaxed in r²SCAN", "primitive_cell_Å": ["6.6339 0.0247 0.0277", "-1.6478 2.8541 0.0000", "1.6985 0.9806 8.6079"], "atoms_Å": ["Ga 1.6543 2.8578 0.0470", "In 1.6927 2.8800 5.5759", "Ga 0.0327 1.9216 2.4968", "O 1.6350 2.8467 2.2002", "O 0.0520 1.9327 0.3436", "O 6.6606 1.9428 4.4664", "O 5.0066 0.9878 6.7130", "Zn 1.6929 0.9774 8.5639", "In 5.0097 2.8923 5.5897", "Zn 3.3403 1.9285 2.5878", "O 5.0529 2.9173 2.3209", "O 3.2680 1.8868 0.2505", "O 3.3670 1.9440 4.5695", "O 1.6662 0.9620 6.5822"], "static_permittivity_in_r2SCAN_xx_yy_zz": [9.2, 9.1, 17.2], "supercells": {"small": {"atoms": 84, "nearest_image_Å": 9.9}, "main": {"atoms": 168, "nearest_image_Å": 13.2, "matrix": [[-2, -3, 1], [0, 3, -1], [-1, -3, -1]], "k_point": [0.147, 0.187, -0.292]}, "large": {"atoms": 336, "nearest_image_Å": 17.3}}}, "notes_on_the_results": {"notes_with_values_in_HSE06_unless_they_name_another_method": ["Al_Ga–v_In(0) has more of the host's atoms off their sites than at -3, so its further carriers may be held by the rearranged host as much as by the defect.", "Al_Ga–v_In(-2) is metastable: in r²SCAN the same atoms are 0.20 eV lower as another defect, which isn't counted and wasn't itself searched. There: One Zn lies on a 6-fold site of In, with 6 O at 2.02 to 2.31 Å. One Al lies on a 5-fold site of Ga, with 5 O at 1.76 to 2.18 Å. A 5-fold site of Zn is empty, 3.53 Å from the Zn and 3.32 Å from the Al. Those two atoms are 3.59 Å apart. Its largest moments, in μB, are 0.56 on O and 0.14 on O.", "In r²SCAN, at some Fermi levels, the atoms of Al_Ga–v_In are lower as another defect of charge -2, which isn't counted. There: One Zn lies on a 6-fold site of In, with 6 O at 2.02 to 2.31 Å. One Al lies on a 5-fold site of Ga, with 5 O at 1.76 to 2.18 Å. A 5-fold site of Zn is empty, 3.53 Å from the Zn and 3.32 Å from the Al. Those two atoms are 3.59 Å apart. Its largest moments, in μB, are 0.56 on O and 0.14 on O.", "Al_Ga–v_In(+1) has a state in which atoms of the host have joined or left their sites to take the further holes, which isn't counted. It would lie under the less positive charges for a Fermi level below 0.61 eV.", "v_In(0) has more of the host's atoms off their sites than at -3, so its further carriers may be held by the rearranged host as much as by the defect.", "v_In(+1) has a state in which atoms of the host have joined or left their sites to take the further holes, which isn't counted. It would lie under the less positive charges for a Fermi level below 0.60 eV."]}, "run_times": ["search of many r²SCAN relaxations, four at a time, in the small cell, 12 runs (83 to 84 atoms): 542 to 2,908 s each on 16 vCPUs (AMD EPYC, Intel Xeon).", "r²SCAN relaxation, in the main cell, 48 runs: 78 to 376 s each on 8 vCPUs (AMD EPYC, Intel Xeon).", "HSE06 band edges, in the primitive cell (14 atoms): 20 s on 32 vCPUs (AMD EPYC).", "r²SCAN band edges, in the primitive cell, 2 runs (14 atoms): 8 to 75 s each on 32 vCPUs (AMD EPYC).", "HSE06 relaxation, in the main cell, 31 runs: 7 to 54 s each on one H100.", "r²SCAN relaxation, in the large cell: 64 s on 32 vCPUs (AMD EPYC).", "r²SCAN relaxation, in the large cell, 3 runs: 7 to 13 s each on one H100.", "PBE0 relaxation, in the main cell, 4 runs: 7 to 13 s each on one H100.", "PBE0 band edges, in the primitive cell (14 atoms): 19 s on 32 vCPUs (AMD EPYC)."]}